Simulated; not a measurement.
{"formula": "HgMnGeS3", "space_group": "Cmcm", "property": "magnetic ground state among collinear orders", "method": {"name": "r²SCAN", "program": "dft", "known_error": "On metals of V to Ni other than oxides and halides in our tests, it told rightly whether a magnet has a net moment or is an antiferromagnet in 82 of 96, made strong magnets' net moments 14% too large on average, and gave moments to 13 of 22 that have no magnetic order. Its competing phases and elements may have used any of our builds. Put on one zero, their energies agreed within 0.13 meV per atom in nine of ten, but about one magnetic run in fifty ended in another state."}, "notes": ["The moments are spins alone, and a site's is that within a sphere whose radius is about 0.4 of its atom's shortest bond.", "The values with spin–orbit coupling rest on a further run, with no atom moved and the spins started along c. All the others leave it out.", "Plain r²SCAN's moments in the antiferromagnetic metals that we tested were about right where the measured ones are large, but 1 to 2 μB too high where those are about 2 μB or less. Plain r²SCAN also gives moments, small or large, to many metals that have no magnetic order.", "Without a U, r²SCAN can turn an insulating sulfide or selenide with moments into a metal, as r²SCAN did GaV₄S₈ in our tests, though most such metals had no gap in HSE06 either."], "caution": "Some of these results are doubtful; see the notes after them.", "values": {"magnetic_order": "antiferromagnetic", "kind_of_order_is_decided_in_this_method": true, "net_moment_μB_per_formula_unit": 0.0, "site_moments_μB": {"Mn": [3.53, -3.53]}, "with_spin_orbit": {"sizes_of_spin_moments_μB": {"Mn": 3.53}}, "without_it_on_the_same_k_points": {"sizes_of_spin_moments_μB": {"Mn": 3.53}}, "list_of_orders": [{"order": "the ground state's order (spins opposed in all of the Mn–Mn pairs at 3.46 Å, all at 5.27 Å, none at 6.93 Å and half at 6.95 Å)", "energy_meV_per_magnetic_atom": -69}, {"order": "spins opposed in none of the Mn–Mn pairs at 3.46 Å, all at 5.27 Å, none at 6.93 Å and none at 6.95 Å", "energy_meV_per_magnetic_atom": -46}, {"order": "spins opposed in all of the Mn–Mn pairs at 3.46 Å, half at 5.27 Å, none at 6.93 Å and half at 6.95 Å", "energy_meV_per_magnetic_atom": -41}, {"order": "spins opposed in none of the Mn–Mn pairs at 3.46 Å, all at 5.27 Å, none at 6.93 Å and all at 6.95 Å", "energy_meV_per_magnetic_atom": -39}, {"order": "parallel spins", "energy_meV_per_magnetic_atom": 0}]}, "structure": {"cell": {"a": 3.463, "b": 13.47, "c": 10.536}, "sites": [["Hg", "4c", 0, 0.2938, 0.25], ["Mn", "4a", 0, 0, 0], ["Ge", "4c", 0, 0.6257, 0.25], ["S", "4c", 0, 0.0045, 0.25], ["S", "8f", 0, 0.3806, -0.0066]], "relaxed_in": "r²SCAN", "starting_structure": "a calculated one from the Open Quantum Materials Database"}, "ground_state": {"method": "r²SCAN", "program": "dft", "energy_above_hull_meV_per_atom": 134}, "notes_on_the_results": {"notes": ["By their coarse meshes of k-points, the list's energies can be several meV off.", "Spins are opposed in all of the Mn–Mn pairs at 3.46 Å. The spins form alternating (112) layers, 2.8 Å apart. The pairs that S bridges at over 140° are Mn–S–Mn at 5.27 Å (177°), all opposed.", "This is the lowest state found from 23 collinear starts. The list's distances and energies, per Mn, are from rougher runs with fewer k-points, on one structure close to the final one. With the two compared states relaxed and with the full k-points, this state lies 58 meV per Mn below parallel spins. The list leaves out further states, from −4.0 up.", "By our own fit to the orders' energies, the couplings compete. So a non-collinear order, which this search leaves out, may be lower.", "In its magnetic order, a distortion strains the crystal by up to 1.1% and shifts atoms by up to 0.08 Å, which is averaged out in the structure that is given."]}}